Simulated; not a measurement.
{"formula": "V12PtGe3", "space_group": "Pmmm", "property": "plasma frequency and Fermi velocity", "method": {"name": "r²SCAN", "program": "The DFT code and BoltzTraP2 26.3.1", "known_error": "In our tests on 28 metals, its plasma frequencies missed the measured ones by 13% in the median and were mostly too high, most of all in the magnets Fe and FeSn, at 1.7 and 2.6 times the measured."}, "notes": ["BoltzTraP2 interpolated the bands from 420 irreducible k-points. The sums over the Fermi surface are at 300 K, without spin–orbit coupling. The plasma frequency is Drude's, unscreened. All electrons are taken to have one mean free path λ, which isn't calculated. Correlations that make electrons heavier are left out.", "These are the figures of the magnetic order that is given, and can change much with that order."], "caution": "The crystal's structure or ground state is in some doubt; see the notes after the results.", "structure": {"cell": {"a": 4.746, "b": 4.744, "c": 9.503}, "sites": [["V", "2m", 0, 0.2503, 0], ["V", "2n", 0, 0.2489, 0.5], ["V", "2s", 0.5, 0, 0.12], ["V", "2s", 0.5, 0, 0.3697], ["V", "4x", 0.2496, 0.5, 0.2524], ["Pt", "1f", 0.5, 0.5, 0], ["Ge", "1h", 0.5, 0.5, 0.5], ["Ge", "2q", 0, 0, 0.2518]], "relaxed_in": "r²SCAN", "starting_structure": "a calculated one from the Alexandria database"}, "values": {"plasma_frequency_eV": 2.13, "rms_fermi_velocity_1e5_m_per_s": 1.49, "resistivity_times_mean_free_path_1e-16_ohm_m2": 17.8, "lowest_plasma_frequency_eV": 1.93, "highest_plasma_frequency_eV": 2.23, "resistivity_times_mean_free_path_along_best_axis_1e-16_ohm_m2": 15.8, "resistivity_times_mean_free_path_along_worst_axis_1e-16_ohm_m2": 21.7}, "ground_state": {"method": "r²SCAN", "program": "dft", "energy_above_hull_meV_per_atom": 1, "magnetic_order": "antiferromagnetic", "kind_of_order_is_decided_in_this_method": false}, "notes_on_the_results": {"notes": ["The plasma frequency is 2.23 eV along b, 2.22 along a and 1.93 along c, with a root mean square of 2.13. On their own k-mesh, these sums have 1.05 states per eV and atom at the Fermi level.", "The resistivity times λ is 15.8 × 10⁻¹⁶ Ω m² along b, 17.0 along a and 21.7 along c, with a harmonic mean of 17.8.", "The remaining notes are on the crystal's structure and ground state.", "The magnetic order is undecided, since the lowest states are too close to rank with confidence. DFT often gives a metal weak moments that the real one lacks, so this one's may not be real."]}, "run_times": {"this_property": ["r²SCAN single point with band energies, 5 runs (16 atoms, 448 k-points, spin-polarised): from 61 s (bands at 80 k-points) to 2.4 min (bands at 320 k-points) on 16 vCPUs (AMD EPYC), summing to 9.4 min.", "BoltzTraP2, band interpolation and Boltzmann transport, 3 runs (16 atoms, 28 bands): from 6 s (80 irreducible k-points) to 7 s (180 irreducible k-points) on 4 vCPUs (Intel Xeon), summing to 19 s.", "Together these used 2.5 vCPU-hours."]}}